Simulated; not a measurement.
{"material": "amorphous Be₀.₈Si₀.₂O₁.₂ on monolayer WS₂", "family": "amorphous insulators on monolayer channels", "design": {"channel": "WS2", "host": "Be", "guest": "Si", "share": 0.2, "nitrogen": 0}, "what": "one cell of amorphous Be₀.₈Si₀.₂O₁.₂", "formula": "Be52O78Si13", "method": "Quenched from the melt with the learned potential PET-MAD, which also gave the vibrations, and relaxed with its cell in r²SCAN (our DFT code). The gap with vibrations is from one snapshot, so its difference from the gap at rest is noisy. A gap is at Γ. It passes over one filled level for every 20 anions, and up to as many empty ones that are spread over fewer than ten atoms. The optical permittivity is from r²SCAN in VASP.", "check_against_measurements": {"summary": "This method failed its check, against 20 barriers for holes by photoemission on MoS₂ and WS₂ of one or more layers. A change of insulator was 1.31 eV off (root mean square), where 0.5 was allowed and predicting no change gives 1.28. The values were 1.0 eV off, and the worst, one each of TiO₂ and ZnO, 2.5 eV. Three changes of channel on silica were 0.95 eV off, against 0.57. Six conduction edges by internal photoemission were from 0.4 eV too low to 1.4 eV too high. These figures are from before hydrogen was tethered to the anions in the melt. The channel's gap, which the barrier for electrons subtracts, is unchecked, as are the density, the permittivity and the bonds.", "properties": {}}, "caveats": ["By our own rule, a cell is partly crystallised if its cations' strongest Bragg peak is over half a perfect crystal's. Glassy ones have 0.15 to 0.4 of it, and some lie between.", "The hybrid's gaps of these glasses can miss those of real films by about 2 eV either way. Silica's is 9.9 eV against a measured 8.9 (Afanas'ev and Stesmans, 2000)."], "quench_ps": 14.4, "partly_crystallised": false, "density_g_cm3": 2.314, "optical_permittivity_zz": 2.472, "gap_ev": {"r2scan": 5.117, "hse06": 6.265, "dielectric_dependent_pbe0": 8.559, "dielectric_dependent_pbe0_with_vibrations": 8.254}, "cations": {"Be": {"anions_around": 3.442, "median_bond_angstrom": 1.591}, "Si": {"anions_around": 4.0, "median_bond_angstrom": 1.628}}, "largest_force_left_ev_angstrom": 0.045, "structure_from_learned_potential": {"lattice_angstrom": [[11.454, 0.0, 0.0], [0.0, 11.454, 0.0], [0.0, 0.0, 11.454]], "sites_fractional": [["O", 0.0491, 0.6005, 0.0675], ["O", 0.2493, 0.5962, 0.1872], ["Be", 0.65, 0.3048, 0.7939], ["Be", 0.2258, 0.4254, 0.413], ["O", 0.3766, 0.8678, 0.6975], ["O", 0.2137, 0.2108, 0.9392], ["Si", 0.1285, 0.6644, 0.1617], ["Be", 0.2767, 0.24, 0.2838], ["O", 0.0793, 0.9065, 0.9086], ["Be", 0.1448, 0.7144, 0.8351], ["O", 0.1445, 0.7911, 0.7146], ["O", 0.8146, 0.299, 0.2033], ["O", 0.5864, 0.3274, 0.2587], ["Be", 0.0629, 0.0413, 0.5714], ["O", 0.7891, 0.4935, 0.6098], ["Be", 0.2468, 0.0756, 0.9125], ["Be", 0.3676, 0.0366, 0.2554], ["Si", 0.8038, 0.8886, 0.0483], ["Be", 0.3079, 0.5589, 0.7242], ["O", 0.7447, 0.9578, 0.4076], ["O", 0.975, 0.6387, 0.6405], ["Be", 0.6995, 0.7083, 0.8493], ["Be", 0.8791, 0.9018, 0.6344], ["O", 0.53, 0.4434, 0.9839], ["O", 0.7431, 0.4753, 0.0728], ["O", 0.07, 0.0208, 0.1393], ["Be", 0.288, 0.6437, 0.9353], ["O", 0.8916, 0.7792, 0.0023], ["Be", 0.1428, 0.9049, 0.23], ["O", 0.6768, 0.8385, 0.8173], ["Be", 0.9751, 0.3211, 0.894], ["O", 0.6608, 0.1171, 0.562], ["O", 0.4673, 0.7177, 0.2302], ["Si", 0.9636, 0.0035, 0.2309], ["O", 0.4723, 0.9405, 0.921], ["Be", 0.5156, 0.1353, 0.0901], ["O", 0.4307, 0.2108, 0.0187], ["Be", 0.2915, 0.4572, 0.1969], ["O", 0.8649, 0.3027, 0.9691], ["Be", 0.466, 0.1933, 0.69], ["Be", 0.4155, 0.9794, 0.7869], ["Be", 0.727, 0.5284, 0.7303], ["Be", 0.7326, 0.5548, 0.1949], ["Be", 0.2126, 0.0915, 0.6978], ["Be", 0.9167, 0.247, 0.2958], ["O", 0.8796, 0.7734, 0.391], ["O", 0.2467, 0.1886, 0.1607], ["O", 0.6214, 0.6261, 0.9277], ["Be", 0.0762, 0.7305, 0.6096], ["O", 0.5919, 0.5125, 0.6599], ["O", 0.4294, 0.4908, 0.1916], ["Be", 0.4026, 0.9736, 0.0337], ["Be", 0.1798, 0.8684, 0.997], ["Be", 0.0961, 0.5277, 0.8666], ["Be", 0.451, 0.8931, 0.5927], ["O", 0.434, 0.0042, 0.5083], ["O", 0.2294, 0.5575, 0.4384], ["Si", 0.3012, 0.2536, 0.0447], ["Si", 0.5429, 0.6679, 0.3369], ["O", 0.8532, 0.937, 0.1694], ["O", 0.433, 0.544, 0.8022], ["Be", 0.9156, 0.6899, 0.7629], ["O", 0.5079, 0.0715, 0.7182], ["Si", 0.0417, 0.3039, 0.5075], ["O", 0.1852, 0.3297, 0.504], ["Be", 0.3909, 0.6311, 0.1629], ["Be", 0.615, 0.2885, 0.3932], ["O", 0.9635, 0.2171, 0.8105], ["O", 0.0104, 0.1804, 0.5707], ["O", 0.2316, 0.7594, 0.9322], ["O", 0.2602, 0.3713, 0.2971], ["O", 0.2631, 0.9912, 0.0195], ["Si", 0.4765, 0.4451, 0.7086], ["O", 0.1008, 0.7535, 0.4815], ["Si", 0.6594, 0.4898, 0.9583], ["O", 0.3446, 0.1473, 0.3595], ["Be", 0.8203, 0.3563, 0.0791], ["Be", 0.2834, 0.7791, 0.6799], ["O", 0.4524, 0.0312, 0.1501], ["O", 0.6236, 0.5556, 0.2755], ["O", 0.1811, 0.2411, 0.7157], ["Si", 0.6873, 0.2303, 0.2185], ["O", 0.9792, 0.9343, 0.5461], ["Be", 0.7214, 0.1088, 0.6826], ["O", 0.8423, 0.6173, 0.2201], ["O", 0.0818, 0.0375, 0.7146], ["O", 0.7815, 0.8066, 0.5849], ["Si", 0.9209, 0.5259, 0.57], ["O", 0.147, 0.8021, 0.1358], ["O", 0.3439, 0.4295, 0.6539], ["O", 0.2116, 0.0637, 0.5504], ["O", 0.9983, 0.411, 0.5934], ["O", 0.9207, 0.8399, 0.7689], ["O", 0.5208, 0.312, 0.7453], ["O", 0.7035, 0.4271, 0.8383], ["O", 0.6858, 0.1765, 0.3507], ["O", 0.6492, 0.7453, 0.3913], ["Be", 0.7979, 0.9215, 0.8148], ["O", 0.3909, 0.6078, 0.0133], ["Be", 0.4871, 0.5801, 0.9208], ["O", 0.2541, 0.9741, 0.2475], ["Be", 0.3421, 0.6114, 0.5024], ["Be", 0.2029, 0.0518, 0.1407], ["Si", 0.7508, 0.8261, 0.4457], ["O", 0.0587, 0.6531, 0.292], ["O", 0.7822, 0.9889, 0.699], ["O", 0.9213, 0.1183, 0.293], ["O", 0.3739, 0.2139, 0.5871], ["Be", 0.0779, 0.9112, 0.7719], ["O", 0.8434, 0.9713, 0.9347], ["O", 0.0827, 0.3968, 0.8779], ["O", 0.7294, 0.2004, 0.7856], ["O", 0.668, 0.8645, 0.04], ["O", 0.2956, 0.3943, 0.0616], ["Be", 0.9725, 0.6729, 0.9879], ["Be", 0.6861, 0.8685, 0.67], ["O", 0.79, 0.6365, 0.7861], ["Be", 0.0085, 0.8545, 0.439], ["O", 0.9883, 0.3186, 0.3799], ["Be", 0.5416, 0.4517, 0.2484], ["O", 0.5814, 0.8931, 0.5973], ["Be", 0.1627, 0.2906, 0.8397], ["Be", 0.0384, 0.1736, 0.7094], ["Be", 0.6641, 0.4585, 0.5586], ["O", 0.015, 0.6453, 0.86], ["O", 0.2171, 0.5793, 0.8296], ["O", 0.3083, 0.6567, 0.6277], ["Be", 0.5949, 0.8883, 0.9296], ["Be", 0.2672, 0.3077, 0.6186], ["Si", 0.9164, 0.65, 0.3301], ["O", 0.0357, 0.9127, 0.3182], ["Be", 0.7087, 0.0776, 0.4421], ["Si", 0.3364, 0.1051, 0.4977], ["Be", 0.5588, 0.0311, 0.594], ["O", 0.9184, 0.5534, 0.432], ["Be", 0.4161, 0.4659, 0.0549], ["Be", 0.8394, 0.2118, 0.8627], ["O", 0.6463, 0.1642, 0.1059], ["Be", 0.1406, 0.6506, 0.4096], ["Be", 0.9509, 0.8785, 0.9102], ["O", 0.4597, 0.6225, 0.4406], ["O", 0.6127, 0.3711, 0.4858], ["O", 0.2966, 0.052, 0.7952]]}, "structure_after_r2scan": {"lattice_angstrom": [[11.482, -0.147, -0.052], [-0.147, 11.3, 0.007], [-0.052, 0.007, 11.516]], "sites_fractional": [["O", 0.0401, 0.5927, 0.0703], ["O", 0.245, 0.5938, 0.1842], ["Be", 0.6452, 0.303, 0.7976], ["Be", 0.2249, 0.4243, 0.4107], ["O", 0.3776, 0.8682, 0.6996], ["O", 0.2144, 0.2065, 0.9391], ["Si", 0.1229, 0.6585, 0.1623], ["Be", 0.2763, 0.2366, 0.2836], ["O", 0.081, 0.907, 0.9087], ["Be", 0.1456, 0.7138, 0.8344], ["O", 0.145, 0.7916, 0.7151], ["O", 0.817, 0.3055, 0.2032], ["O", 0.5872, 0.3292, 0.2567], ["Be", 0.0649, 0.0405, 0.5731], ["O", 0.7888, 0.4863, 0.6146], ["Be", 0.2467, 0.0708, 0.9121], ["Be", 0.3701, 0.0324, 0.2561], ["Si", 0.806, 0.8848, 0.0465], ["Be", 0.3084, 0.5607, 0.7214], ["O", 0.7541, 0.9635, 0.41], ["O", 0.9724, 0.6398, 0.6406], ["Be", 0.7009, 0.7093, 0.8484], ["Be", 0.8799, 0.9017, 0.6343], ["O", 0.5259, 0.4445, 0.9856], ["O", 0.7407, 0.4764, 0.073], ["O", 0.0737, 0.0177, 0.1384], ["Be", 0.2882, 0.6433, 0.9351], ["O", 0.8914, 0.7751, 0.9989], ["Be", 0.1411, 0.9021, 0.2296], ["O", 0.6774, 0.8402, 0.8153], ["Be", 0.9784, 0.3171, 0.8966], ["O", 0.6631, 0.12, 0.5622], ["O", 0.4637, 0.7225, 0.2313], ["Si", 0.9667, 0.0035, 0.2284], ["O", 0.4749, 0.9416, 0.9223], ["Be", 0.5172, 0.1364, 0.091], ["O", 0.4322, 0.211, 0.0194], ["Be", 0.2877, 0.4551, 0.1958], ["O", 0.8673, 0.3051, 0.9695], ["Be", 0.4622, 0.1933, 0.6915], ["Be", 0.4169, 0.9804, 0.7876], ["Be", 0.727, 0.5259, 0.7325], ["Be", 0.7296, 0.5565, 0.1942], ["Be", 0.2133, 0.0932, 0.6999], ["Be", 0.918, 0.2517, 0.293], ["O", 0.8813, 0.7735, 0.393], ["O", 0.251, 0.1846, 0.1603], ["O", 0.6224, 0.6284, 0.9285], ["Be", 0.0749, 0.7323, 0.6092], ["O", 0.5929, 0.5142, 0.6616], ["O", 0.4258, 0.4915, 0.1924], ["Be", 0.4052, 0.9714, 0.0345], ["Be", 0.1786, 0.8658, 0.9983], ["Be", 0.0973, 0.5253, 0.8616], ["Be", 0.4507, 0.8922, 0.5941], ["O", 0.4319, 0.0031, 0.5086], ["O", 0.2305, 0.558, 0.4348], ["Si", 0.303, 0.2511, 0.0442], ["Si", 0.5415, 0.6718, 0.3355], ["O", 0.8567, 0.9314, 0.1681], ["O", 0.4335, 0.5473, 0.8023], ["Be", 0.9157, 0.6896, 0.7629], ["O", 0.5084, 0.073, 0.7177], ["Si", 0.0416, 0.3044, 0.5082], ["O", 0.1848, 0.3297, 0.5044], ["Be", 0.3878, 0.6334, 0.1632], ["Be", 0.6158, 0.2924, 0.3912], ["O", 0.9604, 0.2149, 0.8101], ["O", 0.0094, 0.1792, 0.5717], ["O", 0.2296, 0.7575, 0.9346], ["O", 0.2572, 0.3685, 0.2962], ["O", 0.2661, 0.9879, 0.0199], ["Si", 0.476, 0.4475, 0.7102], ["O", 0.1019, 0.7525, 0.482], ["Si", 0.6561, 0.4905, 0.9598], ["O", 0.3435, 0.1456, 0.3606], ["Be", 0.8224, 0.3609, 0.0779], ["Be", 0.2818, 0.7802, 0.6787], ["O", 0.4545, 0.0301, 0.1518], ["O", 0.6203, 0.5607, 0.2722], ["O", 0.1827, 0.2426, 0.7168], ["Si", 0.6894, 0.2345, 0.2189], ["O", 0.9815, 0.9308, 0.5478], ["Be", 0.7237, 0.1112, 0.6826], ["O", 0.8404, 0.6188, 0.2214], ["O", 0.0821, 0.038, 0.7162], ["O", 0.7795, 0.8068, 0.5841], ["Si", 0.9183, 0.5237, 0.571], ["O", 0.1403, 0.7982, 0.1354], ["O", 0.3446, 0.4314, 0.6525], ["O", 0.2098, 0.0609, 0.5509], ["O", 0.9999, 0.4122, 0.5933], ["O", 0.9223, 0.8403, 0.7688], ["O", 0.5168, 0.3129, 0.7482], ["O", 0.6997, 0.4266, 0.8419], ["O", 0.6898, 0.1815, 0.3515], ["O", 0.6498, 0.7514, 0.3875], ["Be", 0.7998, 0.924, 0.814], ["O", 0.3911, 0.6102, 0.0134], ["Be", 0.4866, 0.5823, 0.9221], ["O", 0.2567, 0.9673, 0.2464], ["Be", 0.3428, 0.6129, 0.5009], ["Be", 0.2077, 0.0468, 0.1395], ["Si", 0.7547, 0.8287, 0.4447], ["O", 0.0567, 0.6489, 0.294], ["O", 0.787, 0.9921, 0.6984], ["O", 0.9252, 0.1222, 0.2827], ["O", 0.3721, 0.2135, 0.5881], ["Be", 0.0774, 0.9106, 0.7726], ["O", 0.8471, 0.9707, 0.9349], ["O", 0.0868, 0.3936, 0.8791], ["O", 0.7265, 0.2013, 0.787], ["O", 0.6698, 0.861, 0.0375], ["O", 0.2941, 0.3928, 0.0603], ["Be", 0.9708, 0.6671, 0.9867], ["Be", 0.6856, 0.8687, 0.6679], ["O", 0.7898, 0.6369, 0.7866], ["Be", 0.0102, 0.8541, 0.4392], ["O", 0.9883, 0.3214, 0.3814], ["Be", 0.538, 0.4532, 0.2487], ["O", 0.5806, 0.8948, 0.5974], ["Be", 0.1667, 0.2896, 0.841], ["Be", 0.036, 0.1727, 0.7106], ["Be", 0.662, 0.4594, 0.5601], ["O", 0.0162, 0.6422, 0.8598], ["O", 0.2179, 0.5796, 0.8256], ["O", 0.3075, 0.6585, 0.6248], ["Be", 0.5958, 0.8874, 0.9287], ["Be", 0.2673, 0.3086, 0.6182], ["Si", 0.9149, 0.6484, 0.3323], ["O", 0.0368, 0.9151, 0.3192], ["Be", 0.7117, 0.0817, 0.4437], ["Si", 0.3346, 0.1032, 0.4979], ["Be", 0.5588, 0.0336, 0.5948], ["O", 0.91, 0.551, 0.4339], ["Be", 0.414, 0.4679, 0.0561], ["Be", 0.8373, 0.2151, 0.8622], ["O", 0.6483, 0.1667, 0.1064], ["Be", 0.1414, 0.6506, 0.4093], ["Be", 0.9523, 0.8779, 0.9097], ["O", 0.4605, 0.6239, 0.4399], ["O", 0.6066, 0.3768, 0.4819], ["O", 0.298, 0.0524, 0.7957]]}, "run_times": ["r²SCAN and HSE06 on the channel in our DFT code, 2 runs (3 to 12 atoms): 22 to 28 s each on 16 vCPUs (AMD EPYC, Intel Xeon).", "melt, quench and vibrations of the glass with PET-MAD, 6 runs (143 atoms): 2,353 to 3,556 s each on 4 vCPUs (AMD EPYC).", "r²SCAN relaxation of the glass in our DFT code, 6 runs (143 atoms): 131 to 321 s each on 16 vCPUs (AMD EPYC, Intel Xeon).", "levels of the glass in our DFT code, once with HSE06 and twice with dielectric-dependent PBE0, 6 runs (143 atoms): 154 to 404 s each on 16 vCPUs (AMD EPYC, Intel Xeon).", "melt and quench of the film with PET-MAD, 16 runs (166 atoms): 2,643 to 6,066 s each on 4 vCPUs (AMD EPYC).", "relaxation of the sheet on the film with PET-MAD and D3, 16 runs (202 atoms): 219 to 972 s each on 4 vCPUs (AMD EPYC, Intel Xeon).", "r²SCAN+rVV10 relaxation of the stack in our DFT code, 16 runs (202 atoms): 45 to 207 s each on 16 vCPUs (AMD EPYC, Intel Xeon)."]}